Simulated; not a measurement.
{"formula": "Pb2(PO4)I", "space_group": "P2_1/c", "property": "refractive index and optical absorption", "method": {"name": "r²SCAN with spin–orbit coupling, by independent particles, with the shift that would give HSE06's gap without the coupling, and without excitons, local fields or phonons", "program": "dft", "known_error": "In our tests it missed 15 measured gaps of compounds of Tl, Pb or Bi by 0.4 eV on average, mostly too low, and eight refractive indices were 4% too high."}, "notes": ["Each transition is smeared by 0.1 eV, which limits how well an onset is placed.", "Local fields, which are strong in a molecule or a molecular ion, would lower the index most along its bonds, and can halve the birefringence.", "In our tests on five halides of Tl or Pb, HSE06's gap with the coupling was 0.4 to 1.0 eV narrower than the measured one.", "The remaining notes are on the crystal's structure and ground state.", "The gap in r²SCAN is typically 20 to 30% too narrow, by our tests.", "With spin–orbit coupling a gap in r²SCAN is usually too narrow, so it needn't be nearer the real one than the gap without."], "caution": "The crystal's structure or ground state is in some doubt; see the notes after the results.", "structure": {"cell": {"a": 9.169, "b": 8.771, "c": 8.648, "beta": 111.19}, "sites": [["Pb", "4e", 0.1522, 0.2029, 0.0441], ["Pb", "4e", 0.2694, 0.6752, 0.975], ["P", "4e", 0.0401, 0.5496, 0.2307], ["O", "4e", 0.0825, 0.5969, 0.4144], ["O", "4e", 0.0926, 0.1153, 0.7268], ["O", "4e", 0.1137, 0.6664, 0.1463], ["O", "4e", 0.1402, 0.0618, 0.3594], ["I", "4e", 0.4991, 0.0621, 0.7513]], "relaxed_in": "r²SCAN", "starting_structure": "a calculated one from the Materials Project"}, "values": {"refractive_index_at_long_wavelengths": 2.16, "electronic_permittivity": 4.67, "refractive_index_at_589_nm": 2.28, "refractive_index_at_589_nm_by_polarisation": {"at 31° from c": 2.17, "at 52° from a": 2.33, "along b": 2.33}, "birefringence_at_long_wavelengths": 0.121, "birefringence_at_589_nm": 0.163, "abbe_number": 13, "onset_of_direct_absorption_at_1_per_μm_eV": 3.35, "onset_above_band_gap_eV": 0.13, "onset_of_direct_absorption_at_10_per_μm_eV": 3.58, "direct_absorption_at_589_nm_per_μm": 0, "efficiency_of_an_ideal_solar_cell_0.5_μm_thick_by_direct_absorption_percent": 2.0}, "ground_state": {"method": "r²SCAN", "program": "dft", "energy_above_hull_meV_per_atom": 0, "magnetic_order": "none"}, "notes_on_the_results": {"notes": ["Every transition is moved up by 0.49 eV, which without the coupling would make the least direct gap 3.84 eV, as in HSE06. The coupling narrows r²SCAN's least direct gap by 0.60 eV, to 2.75 eV, which the shift makes 3.24 eV. It narrows r²SCAN's band gap by 0.55 eV, and the same change turns the 3.76 eV in HSE06 into 3.22 eV.", "Some polarisation reaches 1 per μm at 3.31 eV, and at 3.44 eV all of them do, a spread of 0.12 eV. The first polarisation lies along b and the last at 8° from a, 90° apart.", "Up to 10 eV, the mean ε₂, smoothed by 0.1 eV, has peaks of 5.4 at 4.6 eV, 5.1 at 6.6 eV and 3.7 at 8.6 eV.", "Without the coupling, by the same functional and shift, absorption would reach 1 per μm at 4.00 eV, which is 0.24 eV above its band gap of 3.76 eV; the spread between polarisations would be 0.26 eV; the index at 589 nm would be 2.19; the Abbe number would be 18.2; a film's efficiency would be 0.1%.", "The remaining notes are on the crystal's structure and ground state.", "The ground state's band edges weren't searched for again with spin–orbit coupling, so its gap with that may be too wide."]}, "run_times": {"this_property": ["r²SCAN single point (32 atoms, 16 k-points): 20 s on 4 vCPUs (AMD EPYC).", "r²SCAN single point (32 atoms, 72 k-points): 16 s on 16 vCPUs (AMD EPYC).", "HSE06 single point with band energies (32 atoms, 12 k-points, bands at 7 k-points): 33 s on 32 vCPUs (AMD EPYC).", "r²SCAN+SOC single point with band energies (32 atoms, 16 k-points, with a search for the band edges over many further k-points): 41 s on 16 vCPUs (AMD EPYC).", "r²SCAN+SOC single point with independent-particle optics (32 atoms, 36 k-points, 288-point k-mesh for the optics, 544 bands): 14 min on 16 vCPUs (AMD EPYC).", "r²SCAN single point with independent-particle optics, 2 runs (32 atoms, 36 k-points, 272 bands): 74 s (k·p interpolation between the k-points) and 2.0 min (288-point k-mesh for the optics) on 16 vCPUs (AMD EPYC).", "Together these used 5.3 vCPU-hours."]}}